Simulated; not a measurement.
{"material": "amorphous Sb₅₀Ge₁₉Se₃₁", "family": "infrared chalcogenide glasses", "design": {"base": "Sb", "second": "Ge", "second_percent": 19, "third": "Se", "third_percent": 31, "fourth": null, "fourth_percent": 0}, "nominal_atomic_percent": {"Ge": 19.0, "Sb": 50.0, "Se": 31.0}, "method": "One cell of this glass, which learned potentials quenched from the melt and DFT then relaxed. One cell's values scatter about the glass's. The melts were cooled under a load, which was chosen to bring six trial glasses near their measured densities. So fast a quench leaves more disorder than a real glass has, and the composition may really crystallise or unmix. The cells were relaxed in r²SCAN+rVV10 at one k-point, without spin, first by VASP and then more tightly by our DFT code, which moved this cell's atoms by up to 0.05 Å. The density, the neighbours, the spectrum and HSE06's levels are our DFT code's, of the cells as it left them. The moduli, the formation energy and any dielectric constant are VASP's, of the cells as VASP had left them. A cell counts as relaxed if no force is over 0.15 eV/Å. A learned potential proposes how the ions follow a strain or a field, and directions in which it slides are pinned. That can leave one cell's modulus a fifth too high. The moduli are Voigt's averages, an upper bound. Neighbours are counted within 0.4 Å of the sum of their covalent radii but not across four-membered rings, and their means are over the atoms. The mean bond length averages each kind of bond's median. The formation energy is from the elements' crystals and molecules, whose runs had their own cutoff and k-meshes, with no correction. The electrons' responses are plain r²SCAN's. The spectrum is our DFT code's, of independent electrons on a 2×2×2 mesh, with the empty bands raised by HSE06's shift. Tauc's line is fitted where α is 100,000 to 400,000 per cm. The index is at 1550 nm, from that spectrum alone. The index leaves out the defects' absorption, below the Tauc gap or under 0.25 eV in r²SCAN. A nearly gapless cell's index can be a fifth from the others'. In plain r²SCAN this cell's gap is 0.27 eV at Γ, but it has none on the spectrum's mesh, so a gap at Γ overstates its band gap.", "check_against_measurements": {"summary": "Against measurements on chalcogenide films and glasses, this method's mean error, and its root-mean-square error in a change, were: density 3% low and 4% (32 cases, and 1 with no value); Young's modulus 14% low and 20% (32 cases); index 7% high and 11% (18 cases); dielectric constant κ 4% high and 24% (8 cases, and 2 with no value); Tauc gap 22% low and 29% (27 cases). Over amorphous materials of all sorts, they were 1% high and 2% for 50 bond lengths, and 1% high and 13% for 53 coordination numbers. Between like materials the Tauc gap did no better than predicting no change. There were too few cases to judge dielectric constant κ. No formation energy or thermal conductivity was compared. The check didn't have our DFT code's relaxation, spectra and levels, so the errors with those are untested.", "properties": {"density": {"bar": "met", "least_change_taken_as_resolved": "10%"}, "Young's modulus": {"bar": "missed, with an error in a change of 20%, against a bar of 13% and 44% for predicting no change", "least_change_taken_as_resolved": "22%"}, "refractive index": {"bar": "missed, with an error in a change of 11%, against a bar of 3.5% and 22% for predicting no change", "least_change_taken_as_resolved": "13%"}, "mean bond length": {"bar": "missed, with an error in a change of 2.7% among films, against a bar of 2% and 22% for predicting no change", "least_change_taken_as_resolved": "4%"}, "mean coordination number": {"bar": "missed, with an error in a change of 13% (15% among films), against a bar of 10% and 69% for predicting no change", "least_change_taken_as_resolved": "17%"}}, "failed": {"Tauc gap, between like materials": "an error in a change of 29%, against a bar of 9% and 24% for predicting no change"}}, "atoms_in_the_cell": {"Ge": 19, "Sb": 50, "Se": 31}, "density_g_per_cm3": 5.512, "youngs_modulus_gpa": null, "mean_coordination": 2.98, "mean_bond_length_angstrom": 2.685, "formation_energy_ev_per_atom": -0.023, "refractive_index": 4.732, "tauc_gap_ev": 0.35, "bulk_modulus_gpa": null, "shear_modulus_gpa": null, "hse06_gap_between_levels_at_gamma_ev": 0.413, "failures": ["It gave no response to a field. As VASP had left it, its gap in r²SCAN is under 0.25 eV, which is too narrow for a finite field."], "structure_from_the_learned_potential": {"cubic_cell_side_angstrom": 14.336, "positions_angstrom": {"Ge": [[3.773, 1.902, 7.701], [2.168, 11.097, 9.95], [13.013, 12.096, 11.28], [11.863, 3.978, 7.76], [2.059, 8.433, 3.544], [8.856, 13.395, 7.29], [8.711, 6.846, 12.076], [1.594, 10.254, 12.159], [11.326, 8.847, 13.792], [5.203, 8.325, 4.943], [1.428, 0.723, 11.703], [10.974, 8.879, 10.084], [7.818, 0.968, 3.898], [2.19, 2.412, 0.701], [7.575, 5.696, 2.114], [14.322, 11.115, 4.561], [7.77, 0.628, 11.573], [0.726, 3.155, 9.135], [12.004, 9.433, 6.58]], "Sb": [[6.69, 1.898, 1.707], [7.036, 0.308, 8.869], [12.309, 6.2, 2.709], [6.863, 11.239, 11.757], [11.123, 6.394, 11.01], [9.849, 5.709, 8.215], [9.271, 4.168, 0.809], [14.102, 11.764, 8.832], [3.568, 13.31, 10.429], [1.099, 9.113, 5.919], [7.249, 12.274, 1.32], [11.288, 1.606, 8.819], [14.032, 0.782, 8.348], [9.23, 13.156, 3.324], [8.767, 13.003, 13.087], [2.073, 3.384, 11.395], [5.891, 12.083, 9.174], [11.537, 14.172, 12.045], [4.42, 5.593, 7.425], [11.292, 10.914, 1.426], [12.866, 0.106, 3.819], [3.691, 10.54, 2.916], [3.992, 9.392, 9.026], [14.102, 10.805, 1.904], [5.032, 13.901, 2.302], [5.928, 7.262, 0.69], [6.322, 9.289, 2.722], [4.785, 12.717, 13.158], [9.267, 2.897, 11.494], [12.241, 13.512, 0.481], [3.591, 6.083, 11.357], [8.333, 3.359, 8.817], [5.934, 4.734, 9.812], [13.975, 3.157, 0.576], [0.147, 1.713, 5.613], [7.808, 5.433, 5.764], [8.901, 9.963, 8.736], [11.432, 2.387, 2.762], [1.738, 6.733, 13.537], [7.453, 4.634, 12.925], [14.149, 4.829, 12.602], [3.756, 5.546, 1.756], [10.751, 0.555, 6.247], [2.368, 7.008, 8.945], [5.874, 14.184, 5.28], [1.155, 13.935, 2.514], [0.142, 7.936, 1.698], [9.465, 2.708, 4.927], [5.173, 8.636, 11.634], [5.798, 4.138, 3.347]], "Se": [[1.535, 12.926, 4.93], [3.927, 3.759, 14.105], [10.18, 0.695, 1.1], [4.653, 2.306, 9.877], [0.237, 8.311, 12.061], [0.178, 4.778, 2.585], [3.449, 6.694, 4.535], [13.573, 4.997, 9.062], [7.305, 7.45, 10.178], [2.525, 1.84, 3.002], [8.823, 8.655, 13.674], [11.185, 10.526, 11.835], [3.422, 9.94, 13.59], [6.392, 7.585, 6.911], [2.199, 3.674, 7.278], [13.203, 7.742, 5.5], [12.856, 3.803, 5.572], [2.82, 14.122, 7.739], [0.251, 12.022, 13.07], [5.177, 2.387, 5.896], [7.979, 11.965, 5.539], [13.044, 9.155, 8.803], [10.351, 12.132, 8.705], [8.811, 6.84, 3.851], [11.307, 5.781, 0.323], [2.312, 0.309, 13.942], [12.258, 11.61, 5.673], [13.466, 1.632, 12.06], [4.122, 10.402, 5.531], [5.713, 0.924, 12.703], [9.747, 8.851, 6.521]]}}, "structure_relaxed_by_dft": {"cubic_cell_side_angstrom": 14.402, "positions_angstrom": {"Ge": [[3.851, 1.956, 7.745], [2.173, 11.086, 10.049], [13.044, 12.145, 11.376], [11.936, 4.028, 7.85], [1.979, 8.414, 3.541], [8.877, 13.507, 7.303], [8.742, 6.848, 12.137], [1.541, 10.287, 12.257], [11.386, 8.681, 13.738], [5.176, 8.336, 4.928], [1.527, 0.808, 11.756], [10.998, 8.944, 10.128], [7.822, 0.931, 3.824], [2.272, 2.367, 0.71], [7.585, 5.763, 2.215], [14.37, 11.188, 4.609], [7.832, 0.573, 11.617], [0.801, 3.185, 9.162], [12.048, 9.493, 6.595]], "Sb": [[6.693, 2.07, 1.709], [7.081, 0.364, 8.929], [12.428, 6.114, 2.827], [6.768, 11.321, 11.592], [11.196, 6.522, 11.179], [9.92, 5.778, 8.253], [9.316, 4.233, 0.904], [14.17, 11.719, 8.941], [3.523, 13.363, 10.518], [1.16, 9.217, 5.95], [7.272, 12.361, 1.262], [11.412, 1.637, 8.917], [14.112, 0.817, 8.405], [9.315, 13.181, 3.282], [8.773, 12.867, 13.041], [2.141, 3.452, 11.472], [5.77, 12.319, 9.029], [11.55, 14.22, 12.144], [4.574, 5.665, 7.486], [11.264, 10.864, 1.342], [12.962, 0.173, 3.816], [3.563, 10.539, 2.865], [4.076, 9.383, 9.21], [14.044, 10.811, 1.948], [5.078, 14.098, 2.205], [5.956, 7.293, 0.666], [6.184, 9.339, 2.647], [4.825, 12.727, 13.158], [9.297, 2.911, 11.565], [12.201, 13.472, 0.475], [3.514, 6.173, 11.407], [8.341, 3.476, 8.93], [5.988, 4.834, 9.937], [14.096, 3.102, 0.567], [0.14, 1.725, 5.671], [8.086, 5.206, 5.745], [8.916, 10.006, 8.743], [11.489, 2.437, 2.738], [1.67, 6.8, 13.559], [7.528, 4.609, 13.065], [14.226, 4.784, 12.679], [3.807, 5.587, 1.651], [10.824, 0.594, 6.343], [2.433, 7.081, 8.924], [5.813, 14.196, 5.193], [1.126, 14.033, 2.547], [0.024, 7.97, 1.721], [9.498, 2.651, 4.898], [5.204, 8.69, 11.893], [5.729, 4.207, 3.394]], "Se": [[1.489, 13.041, 4.956], [4.001, 3.69, 14.141], [10.211, 0.734, 1.104], [4.69, 2.389, 9.93], [0.144, 8.377, 12.096], [0.224, 4.672, 2.614], [3.404, 6.678, 4.481], [13.7, 5.027, 9.106], [7.3, 7.5, 10.277], [2.664, 1.806, 3.024], [8.858, 8.699, 13.665], [11.252, 10.568, 11.883], [3.353, 9.938, 13.714], [6.4, 7.599, 6.868], [2.26, 3.695, 7.282], [13.325, 7.827, 5.544], [12.87, 3.787, 5.649], [2.888, 14.245, 7.737], [0.245, 12.112, 13.132], [5.479, 2.324, 6.104], [8.019, 12.079, 5.521], [13.088, 9.201, 8.829], [10.295, 12.223, 8.803], [8.932, 6.817, 3.94], [11.333, 5.917, 0.448], [2.412, 0.283, 13.978], [12.316, 11.69, 5.769], [13.571, 1.52, 12.055], [4.114, 10.482, 5.457], [5.742, 0.833, 12.705], [9.791, 8.937, 6.516]]}}, "structure_as_vasp_had_left_it": {"cubic_cell_side_angstrom": 14.407, "positions_angstrom": {"Ge": [[3.854, 1.965, 7.745], [2.167, 11.106, 10.041], [13.038, 12.157, 11.375], [11.937, 4.019, 7.845], [1.976, 8.413, 3.548], [8.877, 13.506, 7.293], [8.739, 6.845, 12.142], [1.537, 10.302, 12.253], [11.395, 8.634, 13.744], [5.179, 8.331, 4.922], [1.523, 0.813, 11.769], [10.994, 8.954, 10.139], [7.833, 0.932, 3.818], [2.281, 2.362, 0.724], [7.595, 5.776, 2.212], [14.37, 11.189, 4.619], [7.839, 0.58, 11.605], [0.799, 3.181, 9.18], [12.041, 9.491, 6.601]], "Sb": [[6.706, 2.068, 1.694], [7.079, 0.376, 8.913], [12.436, 6.112, 2.844], [6.785, 11.326, 11.583], [11.207, 6.534, 11.203], [9.924, 5.787, 8.239], [9.319, 4.227, 0.904], [14.16, 11.737, 8.932], [3.525, 13.385, 10.519], [1.158, 9.213, 5.965], [7.281, 12.352, 1.25], [11.401, 1.622, 8.917], [14.115, 0.806, 8.416], [9.332, 13.182, 3.27], [8.784, 12.881, 13.036], [2.152, 3.462, 11.492], [5.763, 12.332, 9.016], [11.543, 14.238, 12.149], [4.554, 5.662, 7.488], [11.263, 10.861, 1.348], [12.98, 0.161, 3.796], [3.557, 10.547, 2.873], [4.077, 9.398, 9.204], [14.048, 10.822, 1.951], [5.089, 14.087, 2.199], [5.964, 7.304, 0.65], [6.191, 9.352, 2.644], [4.84, 12.736, 13.165], [9.311, 2.919, 11.564], [12.209, 13.469, 0.478], [3.526, 6.186, 11.423], [8.343, 3.478, 8.925], [5.987, 4.843, 9.945], [14.104, 3.1, 0.579], [0.153, 1.704, 5.672], [8.079, 5.236, 5.757], [8.897, 10.001, 8.755], [11.496, 2.444, 2.737], [1.676, 6.817, 13.581], [7.519, 4.604, 13.068], [14.233, 4.794, 12.695], [3.808, 5.594, 1.642], [10.834, 0.583, 6.324], [2.421, 7.093, 8.939], [5.829, 14.187, 5.199], [1.158, 14.015, 2.548], [0.022, 7.972, 1.723], [9.498, 2.663, 4.904], [5.204, 8.712, 11.9], [5.735, 4.209, 3.385]], "Se": [[1.484, 13.044, 4.98], [4.009, 3.683, 14.145], [10.215, 0.73, 1.105], [4.694, 2.395, 9.932], [0.145, 8.384, 12.098], [0.236, 4.677, 2.625], [3.405, 6.669, 4.476], [13.692, 5.018, 9.122], [7.298, 7.502, 10.281], [2.685, 1.797, 3.038], [8.863, 8.693, 13.675], [11.259, 10.574, 11.899], [3.356, 9.961, 13.714], [6.407, 7.583, 6.862], [2.248, 3.698, 7.287], [13.324, 7.821, 5.551], [12.886, 3.773, 5.649], [2.885, 14.253, 7.751], [0.24, 12.127, 13.132], [5.472, 2.331, 6.094], [8.004, 12.079, 5.505], [13.083, 9.203, 8.835], [10.282, 12.224, 8.808], [8.944, 6.834, 3.939], [11.345, 5.918, 0.453], [2.417, 0.276, 13.992], [12.308, 11.69, 5.771], [13.574, 1.532, 12.075], [4.113, 10.476, 5.469], [5.752, 0.842, 12.706], [9.779, 8.942, 6.518]]}}, "notes_on_the_results": {"why_null": "Values of youngs_modulus_gpa, bulk_modulus_gpa and shear_modulus_gpa that aren't known to be sound are left out."}, "run_times": ["melt and quench on a learned NEP in LAMMPS, and an anneal on PET-MAD-S 1.6, 6 runs (100 atoms): 814 to 1,138 s each on 4 vCPUs (AMD EPYC, Intel Xeon).", "r²SCAN+rVV10 relaxation in our DFT code, 6 runs (100 atoms): 107 to 404 s each on 8 vCPUs (AMD EPYC, Intel Xeon).", "r²SCAN optical spectrum and HSE06 levels in our DFT code, 6 runs (100 atoms): 123 to 254 s each on 16 vCPUs (AMD EPYC, Intel Xeon)."]}